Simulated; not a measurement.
{"formula": "Na2Y2NpS6", "space_group": "C2/m", "property": "magnetic ground state among collinear orders", "method": {"name": "r²SCAN+rVV10", "program": "dft", "known_error": "On compounds of Ce, Yb and the actinides in our tests, it told rightly whether a magnet has a net moment or is an antiferromagnet in 29 of 41, and gave moments to 30 of 43 that have no magnetic order."}, "notes": ["The moments are spins alone, and a site's is that within a sphere whose radius is about 0.4 of its atom's shortest bond.", "The values with spin–orbit coupling rest on a further run, with no atom moved and the spins started along c. All the others leave it out. A small change in an actinide's spin doesn't show that the coupling matters little.", "A partly filled 5f shell has several states in r²SCAN, and a calculation can end in one that is up to 0.1 eV per atom above the lowest, with another gap and another ranking of the magnetic orders.", "The moments on neptunium are the spins alone, without the orbital moment, which opposes the spin and is usually as large or larger. The real moments on neptunium, and their order, may be quite different, or they may vanish.", "r²SCAN puts the filled 5f levels of neptunium too high and the empty ones too low, so the real gap may be much wider than r²SCAN's.", "With spin–orbit coupling a gap in r²SCAN+rVV10 is usually too narrow, so it needn't be nearer the real one than the gap without."], "caution": "Some of these results are doubtful; see the notes after them.", "values": {"magnetic_order": "antiferromagnetic", "kind_of_order_is_decided_in_this_method": true, "net_moment_μB_per_formula_unit": 0.0, "site_moments_μB": {"Np": [2.92, -2.92]}, "with_spin_orbit": {"sizes_of_spin_moments_μB": {"Np": 2.76}}, "without_it_on_the_same_k_points": {"sizes_of_spin_moments_μB": {"Np": 2.92}}, "list_of_orders": [{"order": "the ground state's order (spins opposed in all of the Np–Np pairs at 6.87 Å, none at 6.89 Å and all at 6.94 Å)", "energy_meV_per_magnetic_atom": -1.0}, {"order": "spins opposed in half of the Np–Np pairs at 6.87 Å, all at 6.89 Å and all at 6.94 Å", "energy_meV_per_magnetic_atom": -0.8}, {"order": "spins opposed in all of the Np–Np pairs at 6.87 Å, none at 6.89 Å and none at 6.94 Å", "energy_meV_per_magnetic_atom": -0.5}, {"order": "spins opposed in half of the Np–Np pairs at 6.87 Å, all at 6.89 Å and none at 6.94 Å", "energy_meV_per_magnetic_atom": -0.4}, {"order": "parallel spins", "energy_meV_per_magnetic_atom": 0}]}, "structure": {"cell": {"a": 6.89, "b": 11.896, "c": 6.941, "beta": 109.29}, "sites": [["Na", "4g", 0, 0.1689, 0], ["Y", "4h", 0, 0.3345, 0.5], ["Np", "2c", 0, 0, 0.5], ["S", "4i", 0.2499, 0, 0.2741], ["S", "8j", 0.2379, 0.1662, 0.7255]], "relaxed_in": "r²SCAN+rVV10", "starting_structure": "a calculated one from the Alexandria database"}, "ground_state": {"method": "r²SCAN+rVV10", "program": "dft", "energy_above_hull_meV_per_atom": 34}, "notes_on_the_results": {"notes": ["By their coarse meshes of k-points, the list's energies can be several meV off.", "Spins are opposed in all of the Np–Np pairs at 6.87 Å and in none at 6.89 Å. With its spins parallel, the net moment is 3.00 μB per formula unit, which counts the spin outside the spheres too.", "This is the lowest state found from seven collinear starts. The list's distances and energies, per Np, are from rougher runs with fewer k-points, on the structure relaxed from parallel spins. With the full k-points, and relaxed only where that promised a gain, this state lies 0.6 meV per Np below parallel spins. Relaxing this order promised next to no gain, so its structure is the one to which the parallel start relaxed. The list leaves out further states, from +0.5 up."]}}